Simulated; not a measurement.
{"material": "Zn₀.₄₃₇₅Mg₀.₅₆₂₅S₀.₂₅Se₀.₇₅/Ge on Ge(110)", "family": "junctions between semiconductors of different families", "design": {"substrate": "Ge", "face": "110", "first": "Zn0.4375Mg0.5625S0.25Se0.75", "second": "Ge"}, "junction": "Zn₀.₄₃₇₅Mg₀.₅₆₂₅S₀.₂₅Se₀.₇₅/Ge on Ge(110)", "substrate": "Ge", "face": "110", "method": "VASP. Each layer is strained to the substrate's lattice and relaxed in r²SCAN+rVV10. Its band edges are HSE06's, plus the shift that spin–orbit coupling gives the valence edge in r²SCAN. A superlattice of the two, relaxed in r²SCAN, lines them up. An alloy's conduction edge is the centre of its lowest unfolded valley. Its valence edge comes from the centre of its cell's three top levels, split again by the standard three-band formula, with its parents' calculated splitting under this strain and the cell's own strength of spin–orbit coupling.", "check_against_measurements": {"summary": "Against 14 measured junctions between families, the barrier for holes missed by 0.38 eV on average and by up to 0.75. Ten have germanium or its tin alloy as one side, six of them from one laboratory, and all ten steps came out too large in size. Only two join a III–V to a II–VI, and both came out about 0.2 eV too small. The other two, with silicon and copper chloride, came out 0.6 eV too small, and silicon-rich layers were left out of these rules after that was seen. Ten were measured on (001), where the offset depends on the interface's make-up, and all were calculated on (110). Barriers for electrons missed by 0.34 on average, their changes were no better than predicting none, and the gaps weren't scored.", "properties": {"barrier for holes": {"bar": "missed, with values 0.38 eV off on average against a bar of 0.34, though its error in a change is 0.17 where predicting no change has 0.49", "least_change_taken_as_resolved": "0.65 eV"}}, "failed": {"barrier for electrons": "an error in a change of 0.34 eV, against a bar of 0.17 and 0.33 for predicting no change"}}, "limits": "The atoms are at rest and the interfaces abrupt. Each layer is taken as coherent and uniform, whether or not it could be grown so. This method's gaps are mostly too small, by up to about 0.3 eV in cubic III–V compounds, 0.5 in cubic II–VI ones and 0.9 in ZnO, so it can close a narrow gap that is really open. Real interfaces between families mix and dope each other, which is left out. Against the centre of the top levels in cells of 256 atoms, in r²SCAN without spin–orbit coupling, an alloy's valence edge was mostly within 0.04 eV, but up to 0.12 too low in alloys of very unlike anions, whose highest, partly localised level lay up to 0.18 above it. The small cell also mixes the valleys, so the conduction edge can lie 0.3 eV above the cell's lowest level, and is then uncertain by about 0.1.", "definition": "A barrier is the step in energy that a carrier meets in passing from the first layer into the second, as the mean of the superlattice's two interfaces. For electrons it is the second layer's conduction edge less the first's, and for holes the first layer's valence edge less the second's.", "barriers_eV": {"HSE06": {"electrons": -0.225, "holes": -2.126}, "HSE06 with spin–orbit coupling": {"electrons": -0.225, "holes": -2.136}}, "alignment_as_calculated": "of type I, with both carriers in the second layer, though its smaller barrier is near enough to zero for the method's error to change the type", "first_layer": {"material": "Zn0.4375Mg0.5625S0.25Se0.75", "cell": "one special quasirandom structure of 32 atoms", "unstrained_a_by_Vegards_law_A": 5.738, "mean_strain_in_plane_percent": -1.53, "strain_along_growth_axis_percent": 1.33, "mean_tensile_stress_in_plane_GPa": -1.5, "mean_bond_lengths_A": {"Mg–S": 2.445, "Mg–Se": 2.535, "Zn–S": 2.345, "Zn–Se": 2.447}, "band_gap_eV": {"HSE06": 3.163, "HSE06 with spin–orbit coupling": 3.077}, "HSE06_valleys_above_conduction_edge_eV": {"Γ": [0.0], "X": [0.84, 0.85, 0.73], "Δ": [1.01, 1.01, 0.91], "L": [1.51, 1.51, 1.21, 1.25]}, "splitting_of_top_two_valence_bands_from_its_parents_under_this_strain_eV": 0.092, "small_cells_own_highest_level_above_the_valence_edge_eV": 0.014, "structure_before_relaxing": {"cell_A": [[7.99, 0.0, 0.0], [0.0, 11.3, 0.0], [0.0, 0.0, 8.19]], "symbols": ["Zn", "S", "Zn", "Se", "Mg", "Se", "Zn", "Se", "Mg", "S", "Zn", "Se", "Mg", "Se", "Mg", "S", "Zn", "Se", "Mg", "Se", "Zn", "Se", "Mg", "Se", "Zn", "S", "Mg", "Se", "Mg", "Se", "Mg", "Se"], "positions_A": [[0.0, 0.0, 1.024], [0.0, 1.412, 3.071], [1.998, 2.825, 3.071], [1.998, 4.238, 1.024], [0.0, 0.0, 5.119], [0.0, 1.412, 7.167], [1.998, 2.825, 7.167], [1.998, 4.238, 5.119], [0.0, 5.65, 1.024], [0.0, 7.062, 3.071], [1.998, 8.475, 3.071], [1.998, 9.888, 1.024], [0.0, 5.65, 5.119], [0.0, 7.062, 7.167], [1.998, 8.475, 7.167], [1.998, 9.888, 5.119], [3.995, 0.0, 1.024], [3.995, 1.412, 3.071], [5.993, 2.825, 3.071], [5.993, 4.238, 1.024], [3.995, 0.0, 5.119], [3.995, 1.412, 7.167], [5.993, 2.825, 7.167], [5.993, 4.238, 5.119], [3.995, 5.65, 1.024], [3.995, 7.062, 3.071], [5.993, 8.475, 3.071], [5.993, 9.888, 1.024], [3.995, 5.65, 5.119], [3.995, 7.062, 7.167], [5.993, 8.475, 7.167], [5.993, 9.888, 5.119]]}, "structure_after_relaxing": {"cell_A": [[7.99, 0.0, 0.0], [0.0, 11.3, 0.0], [0.0, 0.0, 8.222]], "symbols": ["Zn", "S", "Zn", "Se", "Mg", "Se", "Zn", "Se", "Mg", "S", "Zn", "Se", "Mg", "Se", "Mg", "S", "Zn", "Se", "Mg", "Se", "Zn", "Se", "Mg", "Se", "Zn", "S", "Mg", "Se", "Mg", "Se", "Mg", "Se"], "positions_A": [[0.035, 0.065, 1.109], [0.072, 1.405, 3.016], [1.967, 2.762, 3.057], [2.05, 4.165, 1.049], [0.114, 0.026, 5.028], [0.05, 1.354, 7.244], [2.015, 2.788, 7.227], [1.98, 4.084, 5.128], [0.056, 5.736, 1.089], [0.088, 7.135, 3.095], [2.027, 8.468, 3.114], [1.982, 9.896, 1.122], [0.047, 5.715, 5.078], [-0.0, 7.1, 7.185], [1.998, 8.613, 7.14], [2.051, 9.84, 5.031], [3.96, 0.007, 1.062], [3.938, 1.346, 3.1], [6.047, 2.754, 3.075], [5.952, 4.304, 1.073], [3.911, -0.054, 5.106], [3.934, 1.291, 7.184], [5.967, 2.837, 7.213], [6.001, 4.234, 5.11], [3.952, 5.7, 1.124], [3.915, 7.063, 3.042], [5.979, 8.403, 3.059], [6.005, 9.984, 1.07], [3.941, 5.678, 5.079], [3.947, 7.012, 7.264], [5.941, 8.558, 7.201], [5.962, 9.933, 5.086]]}}, "second_layer": {"material": "Ge", "cell": "four atoms", "unstrained_a_by_Vegards_law_A": 5.65, "mean_strain_in_plane_percent": 0.0, "strain_along_growth_axis_percent": -0.0, "mean_tensile_stress_in_plane_GPa": -0.1, "mean_bond_lengths_A": {"Ge–Ge": 2.447}, "band_gap_eV": {"HSE06": 0.812, "HSE06 with spin–orbit coupling": 0.716}, "HSE06_valleys_above_conduction_edge_eV": {"L": [-0.0, -0.0, 0.0, 0.0], "Γ": [0.09], "Δ": [0.24, 0.24, 0.24], "X": [0.44, 0.44, 0.44]}, "r2SCAN_splitting_of_top_two_valence_bands_eV": 0.0, "structure_before_relaxing": {"cell_A": [[3.995, 0.0, 0.0], [0.0, 5.65, 0.0], [0.0, 0.0, 3.995]], "symbols": ["Ge", "Ge", "Ge", "Ge"], "positions_A": [[0.0, 0.0, 0.999], [0.0, 1.412, 2.996], [1.998, 2.825, 2.996], [1.998, 4.238, 0.999]]}, "structure_after_relaxing": {"cell_A": [[3.995, 0.0, 0.0], [0.0, 5.65, 0.0], [0.0, 0.0, 3.995]], "symbols": ["Ge", "Ge", "Ge", "Ge"], "positions_A": [[0.0, 0.0, 0.999], [0.0, 1.412, 2.996], [1.998, 2.825, 2.996], [1.998, 4.238, 0.999]]}}, "superlattice_before_relaxing": {"cell_A": [[7.99, 0.0, 0.0], [0.0, 11.3, 0.0], [0.0, 0.0, 32.426]], "symbols": ["Zn", "S", "Zn", "Se", "Mg", "Se", "Zn", "Se", "Mg", "S", "Zn", "Se", "Mg", "Se", "Mg", "S", "Zn", "Se", "Mg", "Se", "Zn", "Se", "Mg", "Se", "Zn", "S", "Mg", "Se", "Mg", "Se", "Mg", "Se", "Zn", "S", "Zn", "Se", "Mg", "Se", "Zn", "Se", "Mg", "S", "Zn", "Se", "Mg", "Se", "Mg", "S", "Zn", "Se", "Mg", "Se", "Zn", "Se", "Mg", "Se", "Zn", "S", "Mg", "Se", "Mg", "Se", "Mg", "Se", "Ge", "Ge", "Ge", "Ge", "Ge", "Ge", "Ge", "Ge", "Ge", "Ge", "Ge", "Ge", "Ge", "Ge", "Ge", "Ge", "Ge", "Ge", "Ge", "Ge", "Ge", "Ge", "Ge", "Ge", "Ge", "Ge", "Ge", "Ge", "Ge", "Ge", "Ge", "Ge", "Ge", "Ge", "Ge", "Ge", "Ge", "Ge", "Ge", "Ge", "Ge", "Ge", "Ge", "Ge", "Ge", "Ge", "Ge", "Ge", "Ge", "Ge", "Ge", "Ge", "Ge", "Ge", "Ge", "Ge", "Ge", "Ge", "Ge", "Ge", "Ge", "Ge", "Ge", "Ge"], "positions_A": [[0.035, 0.065, 1.109], [0.072, 1.405, 3.016], [1.967, 2.762, 3.057], [2.05, 4.165, 1.049], [0.114, 0.026, 5.028], [0.05, 1.354, 7.244], [2.015, 2.788, 7.227], [1.98, 4.084, 5.128], [0.056, 5.736, 1.089], [0.088, 7.135, 3.095], [2.027, 8.468, 3.114], [1.982, 9.896, 1.122], [0.047, 5.715, 5.078], [7.99, 7.1, 7.185], [1.998, 8.613, 7.14], [2.051, 9.84, 5.031], [3.96, 0.007, 1.062], [3.938, 1.346, 3.1], [6.047, 2.754, 3.075], [5.952, 4.304, 1.073], [3.911, 11.246, 5.106], [3.934, 1.291, 7.184], [5.967, 2.837, 7.213], [6.001, 4.234, 5.11], [3.952, 5.7, 1.124], [3.915, 7.063, 3.042], [5.979, 8.403, 3.059], [6.005, 9.984, 1.07], [3.941, 5.678, 5.079], [3.947, 7.012, 7.264], [5.941, 8.558, 7.201], [5.962, 9.933, 5.086], [0.035, 0.065, 9.332], [0.072, 1.405, 11.239], [1.967, 2.762, 11.28], [2.05, 4.165, 9.271], [0.114, 0.026, 13.251], [0.05, 1.354, 15.466], [2.015, 2.788, 15.449], [1.98, 4.084, 13.35], [0.056, 5.736, 9.312], [0.088, 7.135, 11.318], [2.027, 8.468, 11.336], [1.982, 9.896, 9.344], [0.047, 5.715, 13.3], [7.99, 7.1, 15.407], [1.998, 8.613, 15.362], [2.051, 9.84, 13.254], [3.96, 0.007, 9.285], [3.938, 1.346, 11.323], [6.047, 2.754, 11.297], [5.952, 4.304, 9.295], [3.911, 11.246, 13.329], [3.934, 1.291, 15.406], [5.967, 2.837, 15.436], [6.001, 4.234, 13.333], [3.952, 5.7, 9.347], [3.915, 7.063, 11.265], [5.979, 8.403, 11.281], [6.005, 9.984, 9.293], [3.941, 5.678, 13.302], [3.947, 7.012, 15.487], [5.941, 8.558, 15.423], [5.962, 9.933, 13.308], [7.99, 0.0, 17.444], [7.99, 1.412, 19.441], [1.998, 2.825, 19.441], [1.998, 4.238, 17.444], [7.99, 0.0, 21.439], [7.99, 1.412, 23.437], [1.998, 2.825, 23.437], [1.998, 4.238, 21.439], [7.99, 0.0, 25.434], [7.99, 1.412, 27.432], [1.998, 2.825, 27.432], [1.998, 4.238, 25.434], [7.99, 0.0, 29.429], [7.99, 1.412, 31.427], [1.998, 2.825, 31.427], [1.998, 4.238, 29.429], [7.99, 5.65, 17.444], [7.99, 7.062, 19.441], [1.998, 8.475, 19.441], [1.998, 9.888, 17.444], [7.99, 5.65, 21.439], [7.99, 7.062, 23.437], [1.998, 8.475, 23.437], [1.998, 9.888, 21.439], [7.99, 5.65, 25.434], [7.99, 7.062, 27.432], [1.998, 8.475, 27.432], [1.998, 9.888, 25.434], [7.99, 5.65, 29.429], [7.99, 7.062, 31.427], [1.998, 8.475, 31.427], [1.998, 9.888, 29.429], [3.995, 0.0, 17.444], [3.995, 1.412, 19.441], [5.993, 2.825, 19.441], [5.993, 4.238, 17.444], [3.995, 0.0, 21.439], [3.995, 1.412, 23.437], [5.993, 2.825, 23.437], [5.993, 4.238, 21.439], [3.995, 0.0, 25.434], [3.995, 1.412, 27.432], [5.993, 2.825, 27.432], [5.993, 4.238, 25.434], [3.995, 0.0, 29.429], [3.995, 1.412, 31.427], [5.993, 2.825, 31.427], [5.993, 4.238, 29.429], [3.995, 5.65, 17.444], [3.995, 7.062, 19.441], [5.993, 8.475, 19.441], [5.993, 9.888, 17.444], [3.995, 5.65, 21.439], [3.995, 7.062, 23.437], [5.993, 8.475, 23.437], [5.993, 9.888, 21.439], [3.995, 5.65, 25.434], [3.995, 7.062, 27.432], [5.993, 8.475, 27.432], [5.993, 9.888, 25.434], [3.995, 5.65, 29.429], [3.995, 7.062, 31.427], [5.993, 8.475, 31.427], [5.993, 9.888, 29.429]]}, "superlattice_after_relaxing": {"cell_A": [[7.99, 0.0, 0.0], [0.0, 11.3, 0.0], [0.0, 0.0, 32.426]], "symbols": ["Zn", "S", "Zn", "Se", "Mg", "Se", "Zn", "Se", "Mg", "S", "Zn", "Se", "Mg", "Se", "Mg", "S", "Zn", "Se", "Mg", "Se", "Zn", "Se", "Mg", "Se", "Zn", "S", "Mg", "Se", "Mg", "Se", "Mg", "Se", "Zn", "S", "Zn", "Se", "Mg", "Se", "Zn", "Se", "Mg", "S", "Zn", "Se", "Mg", "Se", "Mg", "S", "Zn", "Se", "Mg", "Se", "Zn", "Se", "Mg", "Se", "Zn", "S", "Mg", "Se", "Mg", "Se", "Mg", "Se", "Ge", "Ge", "Ge", "Ge", "Ge", "Ge", "Ge", "Ge", "Ge", "Ge", "Ge", "Ge", "Ge", "Ge", "Ge", "Ge", "Ge", "Ge", "Ge", "Ge", "Ge", "Ge", "Ge", "Ge", "Ge", "Ge", "Ge", "Ge", "Ge", "Ge", "Ge", "Ge", "Ge", "Ge", "Ge", "Ge", "Ge", "Ge", "Ge", "Ge", "Ge", "Ge", "Ge", "Ge", "Ge", "Ge", "Ge", "Ge", "Ge", "Ge", "Ge", "Ge", "Ge", "Ge", "Ge", "Ge", "Ge", "Ge", "Ge", "Ge", "Ge", "Ge", "Ge", "Ge"], "positions_A": [[0.033, 0.022, 1.012], [0.071, 1.198, 3.056], [1.97, 2.539, 3.08], [2.069, 4.082, 1.137], [0.108, -0.173, 5.058], [0.056, 1.18, 7.232], [2.022, 2.611, 7.198], [1.993, 3.913, 5.111], [0.039, 5.624, 1.167], [0.074, 6.991, 3.169], [2.03, 8.295, 3.095], [1.988, 9.775, 1.089], [0.044, 5.517, 5.094], [8.017, 6.9, 7.193], [2.027, 8.405, 7.102], [2.051, 9.662, 5.018], [3.965, -0.033, 0.96], [3.94, 1.131, 3.125], [6.041, 2.529, 3.027], [5.927, 4.166, 1.059], [3.914, 11.058, 5.127], [3.945, 1.119, 7.18], [5.978, 2.652, 7.159], [6.009, 4.037, 5.043], [3.958, 5.712, 1.036], [3.922, 6.91, 3.08], [5.967, 8.24, 3.028], [6.004, 9.841, 1.017], [3.962, 5.493, 5.061], [3.981, 6.825, 7.232], [5.979, 8.36, 7.169], [5.963, 9.746, 5.063], [0.042, -0.13, 9.299], [0.075, 1.194, 11.214], [1.968, 2.551, 11.215], [2.053, 3.982, 9.235], [0.122, -0.185, 13.228], [0.083, 1.241, 15.4], [2.016, 2.795, 15.485], [1.986, 3.893, 13.255], [0.061, 5.547, 9.319], [0.081, 6.95, 11.311], [2.029, 8.269, 11.265], [1.99, 9.703, 9.286], [0.051, 5.491, 13.259], [8.013, 6.886, 15.407], [2.017, 8.463, 15.316], [2.052, 9.631, 13.179], [3.967, -0.186, 9.259], [3.947, 1.144, 11.297], [6.055, 2.546, 11.203], [5.965, 4.113, 9.23], [3.912, 11.03, 13.298], [3.911, 1.189, 15.34], [5.979, 2.691, 15.358], [6.009, 4.034, 13.22], [3.963, 5.503, 9.297], [3.925, 6.878, 11.205], [5.977, 8.218, 11.226], [6.013, 9.792, 9.245], [3.951, 5.457, 13.196], [3.979, 6.85, 15.37], [5.981, 8.402, 15.394], [5.974, 9.733, 13.25], [7.993, 0.057, 17.615], [7.977, 1.645, 19.475], [1.991, 3.037, 19.485], [2.004, 4.281, 17.384], [7.979, 0.193, 21.456], [7.981, 1.611, 23.456], [1.989, 3.024, 23.473], [1.989, 4.444, 21.48], [7.983, 0.203, 25.46], [7.981, 1.612, 27.458], [1.987, 3.027, 27.479], [1.988, 4.438, 25.474], [7.98, 0.216, 29.464], [7.99, 1.497, 31.548], [2.001, 2.885, 31.362], [1.989, 4.459, 29.476], [7.989, 5.667, 17.594], [7.99, 7.273, 19.456], [1.99, 8.69, 19.474], [1.994, 9.973, 17.404], [7.981, 5.853, 21.458], [7.983, 7.272, 23.454], [1.99, 8.683, 23.482], [1.989, 10.083, 21.479], [7.984, 5.854, 25.445], [7.983, 7.253, 27.448], [1.988, 8.67, 27.482], [1.989, 10.089, 25.483], [7.982, 5.873, 29.463], [7.983, 7.158, 31.533], [1.982, 8.545, 31.341], [1.996, 10.117, 29.466], [3.983, 0.061, 17.598], [3.994, 1.648, 19.462], [5.986, 3.06, 19.491], [5.985, 4.288, 17.386], [3.991, 0.19, 21.442], [3.987, 1.609, 23.445], [5.983, 3.025, 23.483], [5.985, 4.442, 21.495], [3.985, 0.203, 25.449], [3.987, 1.622, 27.44], [5.987, 3.028, 27.47], [5.985, 4.444, 25.474], [3.99, 0.223, 29.435], [3.989, 1.479, 31.525], [5.982, 2.886, 31.351], [5.99, 4.451, 29.465], [3.995, 5.678, 17.596], [3.985, 7.282, 19.458], [5.989, 8.689, 19.466], [5.987, 9.99, 17.404], [3.988, 5.853, 21.459], [3.985, 7.269, 23.46], [5.983, 8.679, 23.481], [5.986, 10.073, 21.478], [3.984, 5.852, 25.458], [3.987, 7.258, 27.461], [5.987, 8.669, 27.466], [5.984, 10.092, 25.475], [3.991, 5.861, 29.47], [3.984, 7.157, 31.54], [5.991, 8.547, 31.327], [5.979, 10.108, 29.448]]}, "run_times": ["r²SCAN+rVV10 relaxation of a strained layer in VASP, 2 runs (4 to 32 atoms): 65 to 5,013 s each on 16 vCPUs (AMD EPYC, Intel Xeon).", "r²SCAN and HSE06 levels of a strained layer in VASP, 2 runs (4 to 32 atoms): 246 to 1,044 s each on 16 vCPUs (AMD EPYC, Intel Xeon).", "r²SCAN levels of a strained layer, without and with spin–orbit coupling, in VASP, 2 runs (4 to 32 atoms): 62 to 679 s each on 16 vCPUs (AMD EPYC, Intel Xeon).", "r²SCAN relaxation of the superlattice in VASP, 2 runs (128 atoms): 5,173 to 6,721 s each on 60 vCPUs (AMD EPYC)."]}